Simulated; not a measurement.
{"formula": "ZnIn2TiO6", "space_group": "R3", "property": "piezoelectric response", "method": {"name": "r²SCAN, from the Berry phases and stresses of strained cells, the Born charges and the vibrations at Γ, at 0 K", "program": "dft", "known_error": "In our tests of r²SCAN on three crystals like wurtzite, d₃₃ was 2 to 20% from the measured one, and a soft crystal's coefficients, or those whose electrons' and atoms' parts largely cancel, can be much further off."}, "notes": ["The coefficients are the independent ones of one domain, in Voigt's notation, with x along a and y in the plane of a and b. e is for a held strain, and d for a free crystal. Both change sign in the inverted crystal.", "The remaining notes are on the crystal's structure and ground state.", "The gap in r²SCAN is typically 20 to 30% too narrow, by our tests."], "caution": "The crystal's structure or ground state is in some doubt; see the notes after the results.", "structure": {"cell": {"a": 5.313, "c": 14.198}, "sites": [["Zn", "3a", 0, 0, 0], ["In", "3a", 0, 0, 0.2727], ["In", "3a", 0, 0, 0.7727], ["Ti", "3a", 0, 0, 0.4857], ["O", "9b", 0, 0.3687, 0.2114], ["O", "9b", 0.0511, 0.6822, 0.0506]], "relaxed_in": "r²SCAN", "starting_structure": "a calculated one from the Alexandria database"}, "values": {"largest_longitudinal_e_C_per_m2": 3.81, "largest_longitudinal_d_pC_per_N": 22.9, "largest_shear_d_pC_per_N": 37.9, "size_of_hydrostatic_d_pC_per_N": 26.9, "largest_longitudinal_g_mV_m_per_N": 93.5, "largest_thickness_coupling_k2_percent": 26.9, "largest_shear_thickness_coupling_k2_percent": 21.6, "largest_clamped_film_e31f_C_per_m2": 1.92, "largest_harvesting_figure_GPa": 20.1, "e_C_per_m2": {"e11": -0.61, "e14": 0.48, "e15": 1.02, "e22": 0.33, "e31": 2.7, "e33": 3.81}, "d_pC_per_N": {"d11": -8.1, "d14": 17.1, "d15": 30.8, "d22": 6.6, "d31": 3.6, "d33": 19.6}, "elastic_constants_GPa": {"C11": 269, "C12": 129, "C13": 63.8, "C33": 171, "C44": 44.9, "C14": 22.0, "C15": 4.7}}, "ground_state": {"method": "r²SCAN", "program": "dft", "energy_above_hull_meV_per_atom": 49, "magnetic_order": "none"}, "notes_on_the_results": {"notes": ["The longitudinal e is largest in size along c, at +3.81 C/m². Of that, +0.15 comes from the electrons with the atoms held, and +3.66 from the atoms' shifts, to which the vibration at 215 cm⁻¹ (50% O and 46% In, by kinetic energy) gives +2.02.", "A plate's most nearly longitudinal thickness vibration has a coupling k² of up to 26.9%, with the plate's normal along (x, y, z) = (0.07, 0.45, 0.89). Along it, the static permittivity with the cell held is 24.8, and the stiffness against stretching is 162 GPa. A shear thickness vibration's k² is up to 21.6%, with the normal along (x, y, z) = (0.68, 0.74, 0.00). Its motion is along (x, y, z) = (−0.38, 0.28, 0.88), with an e of 1.18 C/m² in size and a stiffness at zero field of 33.4 GPa. The static permittivity along that normal is 17.2.", "In a film that its substrate holds in the plane, the transverse coefficient e₃₁,f, which is the charge on its faces for a stretch in the plane, is up to 1.92 C/m² in size, with the film's normal along (x, y, z) = (0.92, 0.29, 0.24). With that normal, e₃₁,f is +1.92 C/m² for a stretch along (x, y, z) = (−0.36, 0.89, 0.27), against −0.06 for one across that. Of the +1.92, +0.18 comes from the electrons with the atoms held, and +1.74 from the atoms' shifts. The harvesting figure e₃₁,f²/ε is up to 20.1 GPa, with the normal along (x, y, z) = (0.94, 0.30, 0.16), where e₃₁,f is 1.91 C/m² in size and the film's relative permittivity is 20.6.", "In size, the largest longitudinal d is 22.9 pC/N, along (x, y, z) = (0.22, 0.72, 0.65). The largest voltage coefficient g of a plate with electrodes on its faces, which is d over the free crystal's permittivity, both along its normal, is 93.5 mV m/N, along (x, y, z) = (0.26, 0.84, 0.48). The largest shear coefficient of any cut is 37.9 pC/N in size, with the field along (x, y, z) = (0.76, 0.63, 0.13), and the shear in a plane that contains the field. The hydrostatic coefficient, which is the polarisation that an equal pressure on all sides gives, is 26.9 pC/N in size. For a field along the polar axis, in whichever sense gives the larger result, the least of the three principal strain coefficients is 3.6 pC/N, so the crystal swells in every direction.", "The remaining notes are on the crystal's structure and ground state.", "The crystal's relaxation moved far from the starting structure."]}, "run_times": {"this_property": ["r²SCAN DFPT Γ-point phonons, permittivity and Born charges with their ground state (10 atoms, 98 k-points, further k-points of its own for the field's response): 28 s on 16 vCPUs (Intel Xeon).", "r²SCAN single point with Berry-phase polarisation, 5 runs (10 atoms, 5×5×5 k-mesh): 13 to 26 s each on 4 vCPUs (Intel Xeon), summing to 1.9 min.", "Together these used 15 vCPU-minutes."]}}